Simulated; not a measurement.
{"formula": "Ca2Cu4SnAs3", "space_group": "P-4m2", "property": "electric field gradients and quadrupole couplings", "method": {"name": "r²SCAN", "program": "dft", "known_error": "In our tests on 74 crystals, 83 quadrupole couplings of various elements lay typically 10% from the measured ones, and within 25% four times in five, though small ones can be far off."}, "notes": ["The gradients are for atoms at rest. Vzz is the tensor's principal value of largest size. A coupling is the size of eQVzz/h, for the isotope's tabulated quadrupole moment Q (Stone, IAEA, INDC(NDS)-0833, 2021). A site's number counts its element's sites in the structure's order.", "Spin–orbit coupling is left out, which can move the gradients at and beside Sn. In our tests it moved some heavy elements' by next to nothing, and Bi's in Bi₂Se₃ by over half."], "caution": "Some of these results are doubtful; see the notes after them.", "values": {"sites": {"Ca": {"Vzz_1e21_V_per_m2": 1.02, "asymmetry": 0.48, "isotope": "43Ca", "quadrupole_coupling_size_MHz": 1.01, "highest_NQR_line_MHz": 0.21}, "Cu1": {"Vzz_1e21_V_per_m2": 0.27, "asymmetry": 0.0, "Vzz_axis": "along c", "isotope": "63Cu", "quadrupole_coupling_size_MHz": 1.46, "highest_NQR_line_MHz": 0.729}, "Cu2": {"Vzz_1e21_V_per_m2": 0.15, "asymmetry": 0.0, "Vzz_axis": "along c", "isotope": "63Cu", "quadrupole_coupling_size_MHz": 0.805, "highest_NQR_line_MHz": 0.402}, "Cu3": {"Vzz_1e21_V_per_m2": -3.79, "asymmetry": 0.1, "Vzz_axis": "along c (towards a neighbouring As)", "isotope": "63Cu", "quadrupole_coupling_size_MHz": 20.1, "highest_NQR_line_MHz": 10.1}, "Sn": {"Vzz_1e21_V_per_m2": -24.4, "asymmetry": 0.0}, "As1": {"Vzz_1e21_V_per_m2": -11.0, "asymmetry": 0.0, "isotope": "75As", "quadrupole_coupling_size_MHz": 82.9, "highest_NQR_line_MHz": 41.4}, "As2": {"Vzz_1e21_V_per_m2": 0.68, "asymmetry": 0.72, "isotope": "75As", "quadrupole_coupling_size_MHz": 5.13, "highest_NQR_line_MHz": 2.77}}}, "structure": {"cell": {"a": 4.168, "c": 10.571}, "sites": [["Ca", "2g", 0, 0.5, 0.2284], ["Cu", "1a", 0, 0, 0], ["Cu", "1b", 0.5, 0.5, 0], ["Cu", "2g", 0, 0.5, 0.647], ["Sn", "1c", 0.5, 0.5, 0.5], ["As", "1d", 0, 0, 0.5], ["As", "2g", 0, 0.5, 0.8695]], "relaxed_in": "r²SCAN", "starting_structure": "a calculated one from the Alexandria database"}, "ground_state": {"method": "r²SCAN", "program": "dft", "energy_above_hull_meV_per_atom": 57, "magnetic_order": "none"}, "notes_on_the_results": {"notes": ["At Cu1, a coarser mesh of k-points changes the gradient by 12%.", "At Cu2, a coarser mesh of k-points changes the gradient by 16%.", "By Löwdin's projections, Cu1's d orbitals hold 9.76 electrons, and dxy + dx²−y² − (dxz + dyz)/2 − dz² is +0.02, with z along the axis of Vzz; Cu2's d orbitals hold 9.76 electrons, and dxy + dx²−y² − (dxz + dyz)/2 − dz² is +0.02, with z along the axis of Vzz; Cu3's d orbitals hold 9.74 electrons, and dxy + dx²−y² − (dxz + dyz)/2 − dz² is +0.01, with z along the axis of Vzz. These counts move charge from anions to cations, so they compare only between sites with like neighbours, and to about 0.03 electron. A positive imbalance makes Vzz more positive, but uneven p orbitals, which aren't counted, often outweigh it.", "At Ca, Sn, As1 and As2, a coarser mesh of k-points may change the gradient by up to a quarter, or by 0.04 × 10²¹ V/m² where it is small."]}, "run_times": {"this_property": ["r²SCAN single point with electric field gradients (10 atoms, 2,250 k-points): 43 s on 16 vCPUs (AMD EPYC).", "r²SCAN single point with electric field gradients (10 atoms, 968 k-points): 59 s on 4 vCPUs (AMD EPYC).", "r²SCAN single point (10 atoms, 486 k-points): 60 s on 4 vCPUs (AMD EPYC).", "Together these used 19 vCPU-minutes."]}}